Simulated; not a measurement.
{"formula": "K2AuP", "space_group": "Cmcm", "property": "lattice thermal conductivity", "of": {"temperature_K": 600}, "method": {"name": "the phonons' Boltzmann equation with three-phonon, four-phonon and isotope scattering, and wave-like tunnelling between branches, on forces from r²SCAN+rVV10", "program": "The DFT code, phono3py 4.13 and FourPhonon 1.3, with our own scripts for the force constants", "known_error": "In our tests near 300 K, some in PBEsol, crystals that were too anharmonic for this method or had imaginary modes came out at 0.3 to 4 times the measured value."}, "notes": ["Wavevectors q are in the reciprocal axes of the conventional cell.", "The values leave out spin–orbit coupling.", "The remaining notes are on the crystal's structure and ground state.", "The gap in r²SCAN+rVV10 is typically 20 to 30% too narrow, by our tests."], "caution": "Some of these results are doubtful; see the notes after them.", "structure": {"cell": {"a": 9.68, "b": 7.396, "c": 6.086}, "sites": [["K", "8g", 0.1716, 0.3541, 0.25], ["Au", "4a", 0, 0, 0], ["P", "4c", 0, 0.7485, 0.25]], "relaxed_in": "r²SCAN+rVV10", "starting_structure": "a measured one from the Crystallography Open Database"}, "values": {"conductivity_W_per_m_K": null}, "ground_state": {"method": "r²SCAN+rVV10", "program": "dft", "energy_above_hull_meV_per_atom": 0, "magnetic_order": "none"}, "notes_on_the_results": {"notes": ["The conductivity isn't settled, since in displacements as large as thermal motion's at 600 K the cubic forces are 37.0% of the harmonic ones, and we trust force constants of the lattice at rest only up to 30%. The fitted force constants give no imaginary phonon.", "Its phonons' widths are on average 8.9% of their frequencies, where we trust this perturbation theory only up to 8%. Without four-phonon scattering, whose calculated rates are unsure once they are so high, the mean width would be 5.9%. The solution itself came to 0.72 W/(m K), as a mean over directions. That and the figures below may be far off, and count as no values. In our tests, crystals that were too anharmonic mostly came out at 0.4 to 0.9 times their measured conductivities, but CuI at 4 times. The force constants were fitted to the forces in 140 randomly displaced supercells, with Born charges found by perturbation theory with r²SCAN.", "By direction, the solution came to 0.84 W/(m K) along a, 0.68 along b and 0.65 along c.", "The heat capacity is 1.50 MJ/(m³ K). In displacements as large as classical thermal motion's, the cubic forces are 37% of the harmonic ones. The strongest bonds set that figure, which says little of a loosely held atom. Over all the modes, most of which carry little heat, the phonons' widths are on average 8.9% of their frequencies, and would be 5.9% without four-phonon scattering. Four-phonon collisions make 21% of the scattering of those that carry the heat.", "Half of the heat is carried by phonons below 34 cm⁻¹, and nine tenths below 127, in a spectrum that reaches 325 and whose widest gap runs from 226 to 256. Half is carried by free paths of over 5.4 nm, in modes that hold 1.6% of the heat capacity. Half is carried by phonons that are faster than 1.6 km/s, and half by those that live longer than 3.3 ps. These medians follow whichever modes still carry the heat, so more scattering can raise them.", "By frequency, in steps of 20 cm⁻¹ from zero, the shares of the heat are 25, 35, 11, 5, 6, 6, 4 and 4%, with 3% above 160. By branch, counted from the lowest at each wavevector, the first 6 carry 21, 25, 21, 3, 1 and 2%, and the other 18 together 27%.", "These are the 8 modes with the largest shares of the heat on this mesh of 1,386 wavevectors, each with its number of equivalent wavevectors, its frequency, speed and lifetime, and their joint share: branch 3 at q = (0, 1/9, 0), ×2, 18 cm⁻¹, 3.5 km/s, 21 ps, 2.3%; branch 2 at q = (1/7, 1/9, 1/11), ×8, 18 cm⁻¹, 2.4 km/s, 13 ps, 2.0%; branch 3 at q = (1/7, 0, 0), ×2, 17 cm⁻¹, 3.3 km/s, 20 ps, 1.9%; branch 3 at q = (1/7, 1/9, 1/11), ×8, 27 cm⁻¹, 3.0 km/s, 7.5 ps, 1.9%; branch 3 at q = (1/7, 1/9, 0), ×4, 22 cm⁻¹, 2.9 km/s, 13 ps, 1.7%; branch 3 at q = (1/7, 0, 1/11), ×4, 19 cm⁻¹, 2.8 km/s, 13 ps, 1.6%; branch 2 at q = (1/7, 1/9, 0), ×4, 15 cm⁻¹, 2.1 km/s, 22 ps, 1.5%; branch 3 at q = (0, 1/9, 1/11), ×4, 25 cm⁻¹, 3.3 km/s, 8.8 ps, 1.4%. The modes nearest Γ also stand for the longer waves that the mesh misses, so their shares, and those of the lowest frequencies, depend on the mesh. The four-phonon rates are sampled at random, so the lifetime and share of a mode that is scattered mostly that way can be far off.", "It would be 28% higher without four-phonon scattering, the same with one isotope of each element, and 1% lower by relaxation times, which treat every collision as resisting the flow. Tunnelling between modes gives 21% of it, or 0.15 W/(m K), which is left out of the shares of the heat above. Our own correction for the longest sound waves, which phono3py's mesh samples poorly, gives 8% of the conductivity. In grains of 100 nm, whose walls scatter every phonon, it is 0.65 W/(m K), or 90% as much. That includes 0.15 W/(m K) of tunnelling, which was calculated again with the walls' scattering added to the modes' widths. Of the heat in those grains, tunnelling aside, half is carried below 37 cm⁻¹ and nine tenths below 133, and the lowest three branches carry 62%. With tunnelling, the conductivity within such a grain is 0.76 W/(m K) along a, 0.59 along b and 0.60 along c. Tunnelling isn't calculated again for the mean values without four-phonon scattering and with one isotope of each element, but is held at 0.15 W/(m K).", "By the fitted force constants, the lowest optical mode at Γ is 48 cm⁻¹, moving the atoms mostly along a, with 99% of its kinetic energy on Au; and the lowest mode of the waves that double the cell, at the zone-boundary point q = (1, 0, 0), is 33 cm⁻¹, moving the atoms mostly along c, with 83% of its kinetic energy on Au and 14% on P. Under 40 cm⁻¹ the fit can be off by tens of cm⁻¹, and can hide a weak instability. A mode can be low because its atoms are heavy, so these shares needn't show which atom is held most loosely.", "At 600 K its phonons are strongly damped. Heat then also shifts their frequencies, which is left out, and can change the value by a third or more.", "A separate calculation of its harmonic spectrum, by frozen waves, found no imaginary mode at its own wavevectors."]}, "run_times": {"this_property": ["Drawing of randomly displaced supercells: 1 s on 4 vCPUs (Intel Xeon).", "r²SCAN+rVV10 single point, 116 runs: from 8 s (24 atoms, 12 k-points) to 22 s (40 atoms, 16 k-points) on 16 vCPUs (AMD EPYC), summing to 23 min.", "r²SCAN+rVV10 single point, 28 runs: from 15 s (24 atoms, 2×2×2 k-mesh) to 22 s (32 atoms, 6 k-points) on 4 vCPUs (AMD EPYC), summing to 8.3 min.", "r²SCAN DFPT permittivity and Born charges with their ground state (8 atoms, 5×5×5 k-mesh, further k-points of its own for the field's response): 25 s on 16 vCPUs (AMD EPYC).", "phono3py and FourPhonon, phonon Boltzmann transport with three-phonon scattering and randomly sampled four-phonon processes, after a fit of force constants to given forces (8 atoms, 1,386 three-phonon q-points): 4.5 min on 16 vCPUs (Intel Xeon).", "Together these used 7.9 vCPU-hours."]}}